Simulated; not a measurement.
{"case": "Bi in place of Si at the interface of ScSi(010) on Si(001)", "method": "The results below are calculated by density functional theory, and not measured. Each follows the name of its functional. The learned potential PET-MAD relaxed 157 starting structures. From its lowest, undistorted sites and displacements of the best, r²SCAN in our DFT code (PAW, 500 eV, Gaussian smearing of 0.1 eV) relaxed 19 to 0.02 eV/Å on a shifted 3×3 k-mesh, and gave the listed sites' values on 6×6. The slab has a dipole correction. Its two ends are held, at the distance that PET-MAD's relaxation or else the clean cell gave, unless r²SCAN's stress across it was over 0.3 GPa and so reset that. HSE06, also in our DFT code, ran on the whole cell at r²SCAN's structures. Its value is its difference from r²SCAN on 4×4, added to r²SCAN's. Taking that on 3×3 instead moves the energies and shifts that are given by up to 0.01 eV. For 4 of HSE06's sites our DFT code warned that a state with a gap or unpaired electrons might lie lower, which wasn't pursued. Band edges are the bulk crystal's in the same functional, placed in the cell by the potential at its atoms. For the lower density, only each region's lowest site, and any undistorted rival of a distorted one, were relaxed again by r²SCAN in a wider cell, with spin where they had it and values on 2×2. The meshes leave a change of under about 0.03 eV between the densities unresolved. A site has spin only where a moment is given. Nothing has spin–orbit coupling.", "check_against_measurements": "This method failed its check against measurements: r²SCAN missed 14 segregation and partition energies at silicides and germanides by 0.46 eV (root mean square), against 0.28 eV for guessing zero, though nearly all of those rest on one study each and about half weren't at equilibrium. Its shifts at the lowest site missed 22 measured changes in the effective barrier, mostly at unknown densities of dopant, by 0.26 eV, against 0.29 eV for guessing no change, and had the right sign for only 11 of the 15 that were 0.1 eV or more. No measurement tested the segregation energy from the semiconductor's interior, which site is lowest, the barriers themselves, or any value in HSE06 or at the lower density.", "numerical_checks": "In 24 cases at contacts, r²SCAN single points in VASP came within 0.08 eV of our DFT code's for one segregation energy each and any shift, and a finer k-mesh moved those by up to 0.04 eV. A longer search found no lower site for that energy but for a form of Se in Si that only a dense sheet can take. A slab thinner by a fifth moved four dopants' energies at one contact by up to 0.07 eV from the semiconductor's interior and 0.13 eV from the metal's.", "limits": "This is one ordered interface at 0 K, with one dopant atom in each cell. It has no steps, dislocations, vacancies, clusters or second phases, which can dominate a real sample, and nothing tests whether so much of the dopant would dissolve.", "interface": "Calculated figures here are r²SCAN's, unless another method is named. ScSi (CrB type, space group Cmcm, with a = 3.99, b = 9.89 and c = 3.66 Å before straining) is laid with its (010) face on Si(001), and its [1 0 0] direction along the semiconductor's [1 1 0]. The semiconductor has r²SCAN's own lattice, and the contact is strained to fit it, by −3.5% along that direction and +5.1% across it. That leaves it under a mean tension of 1.7 GPa, which a relaxed film lacks. That stress lowers a dopant's energy inside the contact by about 0.05 eV for each 5 Å³ that it adds, and does the opposite for one that shrinks the crystal. This orientation was picked because it fits a small cell, and needn't be the one in which a real film grows. The Si ends in a plane of 4 Si. The next plane has 4 Sc, and the one over it 4 Sc. The bonds from the semiconductor to the contact, up to 1.2 times the sum of the covalent radii, are 28 Si–Sc of 2.73 to 2.82 Å. The slab has 29 Å of the semiconductor under 15 Å of the contact. The contact's far face is held on the strained crystal's sites, and is bare. Hydrogen closes every bond of the semiconductor's far face. In r²SCAN the Fermi level lies in or close to the conduction band, so carriers bend the bands, by 0.09 eV between a depth of 8 Å and where the barrier is read. The learned potential PET-MAD searched over where each crystal ends and how the two lie, with single atoms of Sc and Si added or removed, and r²SCAN relaxed 6 of its lowest structures. The lowest of those was taken. Short anneals with that potential then found no lower arrangement of the same atoms. The search may have missed a lower structure, and kept only abrupt ones, so any mixing or further reaction of the two crystals is left out. The structure wasn't compared with a measured one.", "definitions": "The segregation energy is that of the cell with Bi on the lowest site found at the interface, less that with it on the lowest found in one side's interior, both in place of Si. It is negative where the dopant prefers the interface, which reaches from about 3.8 Å under the boundary to 3.8 Å over it. The boundary is the height at which Si, below, meets ScSi. The energies in sites count from that lowest site at the interface. Every cell is neutral and has one dopant, so in an interior too the dopants form a sheet. Its carriers can pass to the other side, 1 to 2 nm away, so that reference isn't a bulk crystal's at a set Fermi level. The shift is the doped cell's barrier for electrons less the clean cell's, from the electrostatic potential at the deep atoms of each side, so that it includes any band bending in the first 1 to 2 nm. The barrier for holes changes by as much the other way. A barrier lies between the Fermi level and a band edge of bulk Si, and is negative where the Fermi level is in that band. Bi was also tried in place of Sc or as an interstitial, with DFT only where the potential put that near the lowest. Sites that replace different atoms are compared at the chemical potentials that the crystals Si and ScSi set.", "warnings": ["Some of these results are doubtful; see the notes after them."], "dopant_density_in_1e14_per_cm2": 1.69, "segregation_energy_eV": {"from the interior of Si": {"r2SCAN": null, "HSE06": null}, "from the interior of ScSi": {"r2SCAN": null, "HSE06": null}}, "electron_barrier_shift_eV": {"r2SCAN": null, "HSE06": null}, "lowest_site_at_the_interface": {"relaxed_in": "r2SCAN", "place": "the first atomic layer of Si", "sort": "in place of Si", "height_over_the_boundary_A": -0.5, "neighbours": "5 Sc at 2.86 to 3.02 Å", "replaces_atom": 87, "an_atom_beside_it_bonds_to_one_beside_its_copy_in_the_next_cell": true, "largest_move_of_another_atom_A": 0.8}, "partition_energy_eV": {"inside ScSi less inside Si": {"r2SCAN": -0.39, "HSE06": -0.46}}, "barriers_eV": {"r2SCAN": {"clean": {"for electrons": -0.04, "for holes": 0.82}}, "HSE06": {"clean": {"for electrons": -0.01, "for holes": 1.16}}}, "at_a_lower_density_in_r2SCAN": {"dopant_density_in_1e14_per_cm2": 0.42, "segregation_energy_eV": {"from the interior of Si": -0.64, "from the interior of ScSi": -0.2}, "electron_barrier_shift_eV": 0.0, "neighbours_at_the_interface": "2 Si at 2.75 Å and 5 Sc at 2.92 Å"}, "sites": [{"relaxed_in": "r2SCAN", "place": "the interior of Si", "sort": "in place of Si", "height_over_the_boundary_A": -15.3, "neighbours": "4 Si at 2.64 Å", "replaces_atom": 43, "counts_as_the_interface": false, "energy_eV": {"r2SCAN": 1.05, "HSE06": 1.24}}, {"relaxed_in": "r2SCAN", "place": "the seventh atomic layer of Si", "sort": "in place of Si", "height_over_the_boundary_A": -8.5, "neighbours": "4 Si at 2.64 to 2.65 Å", "replaces_atom": 48, "counts_as_the_interface": false, "energy_eV": {"r2SCAN": 1.06}}, {"relaxed_in": "r2SCAN", "place": "the third atomic layer of Si", "sort": "in place of Si", "height_over_the_boundary_A": -3.3, "neighbours": "4 Si at 2.65 to 2.66 Å and 1 Sc at 3.66 Å", "replaces_atom": 85, "counts_as_the_interface": true, "energy_eV": {"r2SCAN": 1.11, "HSE06": 1.25}, "electron_barrier_shift_eV": {"r2SCAN": 0.07, "HSE06": 0.12}}, {"relaxed_in": "r2SCAN", "place": "the first atomic layer of Si", "sort": "in place of Si", "height_over_the_boundary_A": -0.5, "neighbours": "5 Sc at 2.86 to 3.02 Å", "replaces_atom": 87, "an_atom_beside_it_bonds_to_one_beside_its_copy_in_the_next_cell": true, "largest_move_of_another_atom_A": 0.8, "counts_as_the_interface": true, "energy_eV": {"r2SCAN": 0.0, "HSE06": 0.0}, "electron_barrier_shift_eV": {"r2SCAN": null, "HSE06": null}}, {"relaxed_in": "r2SCAN", "place": "the third atomic layer of ScSi", "sort": "in place of Si", "height_over_the_boundary_A": 2.8, "neighbours": "2 Si at 2.80 Å and 7 Sc at 2.84 to 3.10 Å", "replaces_atom": 90, "counts_as_the_interface": true, "energy_eV": {"r2SCAN": 0.72}, "electron_barrier_shift_eV": {"r2SCAN": 0.0}}, {"relaxed_in": "r2SCAN", "place": "the interior of ScSi", "sort": "in place of Si", "height_over_the_boundary_A": 9.8, "neighbours": "2 Si at 2.78 Å and 7 Sc at 2.81 to 3.09 Å", "replaces_atom": 122, "counts_as_the_interface": false, "energy_eV": {"r2SCAN": 0.66, "HSE06": 0.78}}], "change_in_an_electrons_potential_energy": {"about": "In r²SCAN, with the dopant on that lowest site: the median over the other atoms in slices of 4 Å, against the deep atoms of Si.", "height_over_the_boundary_A": [-29, -26, -22, -18, -14, -10, -6, -2, 2, 6, 10, 14], "eV": [0.0, 0.0, 0.0, 0.0, 0.01, 0.03, 0.03, 0.1, -0.06, -0.06, -0.07, -0.07]}, "why_null": ["For r²SCAN's segregation energy from Si, HSE06's segregation energy from Si, r²SCAN's segregation energy from ScSi, HSE06's segregation energy from ScSi, r²SCAN's shift, HSE06's shift and a shift in sites: a site's form may exist only in a dense sheet, and no wider cell bore it out."], "structures": {"about": "Cartesian positions in Å, both relaxed in r²SCAN. The doped one has the lowest site at the interface, and began from PET-MAD's relaxed structure. Atoms count from 1.", "cell": [[7.6993, 0.0, 0.0], [0.0, 7.6993, 0.0], [0.0, 0.0, 58.3135]], "boundary_z": 36.73, "held_atoms": [1, 2, 9, 10, 17, 18, 25, 26, 33, 34, 35, 36, 37, 38, 39, 40, 123, 124, 131, 132, 139, 140, 147, 148], "clean": ["Si 1.607 5.764 7.814", "Si 1.955 7.689 9.099", "Si 3.876 3.839 10.459", "Si 3.839 5.764 11.820", "Si 5.763 1.915 13.182", "Si 5.765 3.840 14.543", "Si 7.690 7.690 15.905", "Si 7.689 1.916 17.267", "Si 1.607 1.914 7.814", "Si 1.955 3.839 9.099", "Si 3.876 7.689 10.460", "Si 3.839 1.915 11.820", "Si 5.763 5.765 13.181", "Si 5.765 7.689 14.543", "Si 7.690 3.840 15.905", "Si 7.689 5.765 17.268", "Si 5.457 5.764 7.813", "Si 5.805 7.689 9.099", "Si 0.026 3.840 10.459", "Si 7.688 5.764 11.820", "Si 1.914 1.915 13.182", "Si 1.916 3.840 14.543", "Si 3.840 7.690 15.905", "Si 3.840 1.916 17.267", "Si 5.457 1.914 7.814", "Si 5.805 3.839 9.099", "Si 0.026 7.689 10.460", "Si 7.688 1.915 11.820", "Si 1.914 5.765 13.182", "Si 1.916 7.690 14.543", "Si 3.840 3.841 15.905", "Si 3.840 5.765 17.267", "H 0.133 5.764 7.613", "H 2.172 5.764 6.440", "H 2.174 1.914 6.441", "H 0.134 1.914 7.611", "H 3.983 5.764 7.611", "H 6.024 5.764 6.440", "H 3.983 1.914 7.613", "H 6.022 1.914 6.440", "Si 1.915 5.766 18.630", "Si 1.915 7.691 19.992", "Si 3.839 3.841 21.354", "Si 3.840 5.766 22.716", "Si 5.764 1.917 24.078", "Si 5.765 3.842 25.441", "Si 7.690 7.691 26.803", "Si 7.690 1.917 28.165", "Si 1.915 5.766 29.527", "Si 1.915 7.691 30.888", "Si 3.840 3.840 32.250", "Si 1.915 1.916 18.630", "Si 1.915 3.841 19.992", "Si 3.839 7.691 21.354", "Si 3.840 1.917 22.716", "Si 5.764 5.766 24.078", "Si 5.765 7.691 25.441", "Si 7.690 3.841 26.803", "Si 7.690 5.766 28.165", "Si 1.915 1.916 29.527", "Si 1.915 3.841 30.888", "Si 3.840 7.690 32.250", "Si 5.764 5.766 18.630", "Si 5.764 7.691 19.992", "Si 7.689 3.841 21.354", "Si 7.689 5.766 22.716", "Si 1.915 1.917 24.078", "Si 1.915 3.842 25.441", "Si 3.840 7.691 26.803", "Si 3.840 1.917 28.165", "Si 5.765 5.766 29.527", "Si 5.765 7.691 30.888", "Si 7.690 3.841 32.250", "Si 5.764 1.916 18.630", "Si 5.764 3.841 19.992", "Si 7.689 7.691 21.354", "Si 7.689 1.917 22.716", "Si 1.915 5.766 24.078", "Si 1.915 7.691 25.441", "Si 3.840 3.841 26.803", "Si 3.840 5.766 28.165", "Si 5.765 1.916 29.527", "Si 5.765 3.841 30.888", "Si 7.690 7.690 32.250", "Si 3.840 5.765 33.601", "Si 5.765 1.916 34.951", "Si 5.765 3.841 36.452", "Sc 3.840 1.916 37.020", "Sc 5.765 3.842 39.175", "Si 3.840 1.917 39.767", "Sc 3.840 7.691 41.947", "Si 5.765 1.917 41.341", "Si 3.840 1.916 33.601", "Si 5.765 5.765 34.951", "Si 5.764 7.690 36.452", "Sc 3.840 5.765 37.020", "Sc 5.765 7.691 39.175", "Si 3.840 5.766 39.767", "Sc 3.840 3.842 41.946", "Si 5.765 5.767 41.341", "Si 7.690 5.765 33.601", "Si 1.915 1.916 34.951", "Si 1.915 3.841 36.452", "Sc 7.690 1.915 37.020", "Sc 1.915 3.842 39.175", "Si 7.690 1.917 39.767", "Sc 7.690 7.692 41.947", "Si 1.915 1.917 41.341", "Si 7.690 1.916 33.601", "Si 1.915 5.765 34.951", "Si 1.916 7.690 36.452", "Sc 7.690 5.766 37.020", "Sc 1.916 7.691 39.175", "Si 7.690 5.767 39.767", "Sc 7.690 3.842 41.946", "Si 1.915 5.767 41.341", "Sc 1.915 5.769 44.113", "Si 7.690 3.844 44.716", "Sc 7.689 1.919 46.881", "Sc 1.914 3.844 49.073", "Si 7.689 1.919 49.648", "Si 1.915 3.844 46.290", "Sc 7.689 7.694 51.813", "Si 1.914 1.920 51.221", "Sc 1.915 1.919 44.113", "Si 7.690 7.693 44.716", "Sc 7.689 5.769 46.881", "Sc 1.915 7.694 49.073", "Si 7.689 5.769 49.648", "Si 1.915 7.694 46.290", "Sc 7.689 3.845 51.813", "Si 1.914 5.769 51.221", "Sc 5.765 5.769 44.113", "Si 3.840 3.844 44.716", "Sc 3.840 1.919 46.881", "Sc 5.764 3.844 49.073", "Si 3.839 1.920 49.648", "Si 5.765 3.844 46.290", "Sc 3.839 7.694 51.813", "Si 5.764 1.920 51.221", "Sc 5.765 1.919 44.113", "Si 3.840 7.693 44.716", "Sc 3.840 5.769 46.881", "Sc 5.764 7.694 49.073", "Si 3.839 5.769 49.648", "Si 5.765 7.693 46.290", "Sc 3.839 3.845 51.813", "Si 5.764 5.769 51.221"], "doped": ["Si 1.607 5.764 7.744", "Si 1.955 7.689 9.029", "Si 3.876 3.839 10.389", "Si 3.841 5.764 11.749", "Si 5.766 1.915 13.110", "Si 5.770 3.840 14.471", "Si 7.695 7.690 15.834", "Si 7.695 1.916 17.195", "Si 1.607 1.914 7.744", "Si 1.955 3.839 9.029", "Si 3.876 7.689 10.389", "Si 3.840 1.914 11.749", "Si 5.766 5.765 13.110", "Si 5.770 7.689 14.472", "Si 7.694 3.840 15.833", "Si 7.695 5.765 17.195", "Si 5.457 5.764 7.744", "Si 5.805 7.689 9.029", "Si 0.026 3.839 10.389", "Si 7.690 5.764 11.749", "Si 1.916 1.915 13.110", "Si 1.920 3.840 14.472", "Si 3.845 7.690 15.834", "Si 3.847 1.916 17.195", "Si 5.457 1.914 7.744", "Si 5.805 3.839 9.029", "Si 0.026 7.689 10.389", "Si 7.690 1.914 11.749", "Si 1.916 5.765 13.110", "Si 1.920 7.689 14.472", "Si 3.846 3.840 15.833", "Si 3.847 5.765 17.195", "H 0.133 5.764 7.543", "H 2.172 5.764 6.371", "H 2.174 1.914 6.371", "H 0.134 1.914 7.542", "H 3.983 5.764 7.541", "H 6.024 5.764 6.371", "H 3.983 1.914 7.544", "H 6.022 1.914 6.370", "Si 1.921 5.765 18.556", "Si 1.922 7.691 19.915", "Si 3.846 3.842 21.283", "Si 3.844 5.770 22.642", "Si 5.771 1.911 24.000", "Si 5.769 3.844 25.346", "Si 7.696 7.694 26.740", "Si 7.685 1.933 28.090", "Si 1.918 5.730 29.435", "Si 1.918 7.693 30.708", "Si 3.870 3.844 32.226", "Si 1.921 1.918 18.556", "Si 1.922 3.841 19.921", "Si 3.844 7.692 21.278", "Si 3.844 1.915 22.643", "Si 5.771 5.775 24.001", "Si 5.770 7.693 25.376", "Si 7.681 3.844 26.716", "Si 7.685 5.756 28.090", "Si 1.918 1.957 29.436", "Si 1.918 3.844 30.871", "Si 3.770 7.694 32.120", "Si 5.771 5.766 18.558", "Si 5.771 7.691 19.919", "Si 7.696 3.842 21.283", "Si 7.698 5.770 22.643", "Si 1.921 1.917 24.008", "Si 1.920 3.844 25.369", "Si 3.843 7.694 26.740", "Si 3.850 1.933 28.090", "Si 5.767 5.773 29.468", "Si 5.767 7.694 30.844", "Si 7.663 3.844 32.225", "Si 5.771 1.917 18.558", "Si 5.771 3.841 19.921", "Si 7.699 7.692 21.278", "Si 7.698 1.915 22.643", "Si 1.921 5.769 24.008", "Si 1.920 7.693 25.374", "Si 3.857 3.844 26.716", "Si 3.851 5.756 28.090", "Si 5.767 1.916 29.467", "Si 5.767 3.844 30.826", "Si 7.764 7.694 32.119", "Si 3.821 5.809 33.525", "Si 5.765 1.181 34.647", "Bi 5.767 3.843 36.178", "Sc 3.843 1.866 36.955", "Sc 5.766 3.844 39.202", "Si 3.839 1.922 39.751", "Sc 3.825 7.694 41.946", "Si 5.766 1.923 41.358", "Si 3.821 1.879 33.525", "Si 5.764 6.507 34.647", "Si 5.764 7.694 36.699", "Sc 3.844 5.822 36.954", "Sc 5.767 7.694 39.284", "Si 3.838 5.767 39.751", "Sc 3.839 3.844 41.944", "Si 5.766 5.766 41.358", "Si 7.708 5.809 33.523", "Si 1.915 1.942 34.892", "Si 1.916 3.845 36.435", "Sc 7.688 1.865 36.955", "Sc 1.916 3.844 39.140", "Si 7.694 1.922 39.751", "Sc 7.707 7.694 41.946", "Si 1.916 1.926 41.320", "Si 7.708 1.879 33.524", "Si 1.914 5.746 34.892", "Si 1.917 7.693 36.383", "Sc 7.687 5.822 36.954", "Sc 1.916 7.694 39.149", "Si 7.694 5.767 39.751", "Sc 7.693 3.845 41.944", "Si 1.916 5.762 41.319", "Sc 1.915 5.768 44.105", "Si 7.690 3.844 44.715", "Sc 7.691 1.920 46.880", "Sc 1.915 3.844 49.073", "Si 7.689 1.920 49.649", "Si 1.915 3.845 46.288", "Sc 7.689 7.694 51.814", "Si 1.914 1.920 51.221", "Sc 1.915 1.921 44.105", "Si 7.690 7.694 44.718", "Sc 7.691 5.769 46.881", "Sc 1.915 7.694 49.074", "Si 7.689 5.769 49.649", "Si 1.915 7.694 46.290", "Sc 7.689 3.845 51.814", "Si 1.914 5.769 51.221", "Sc 5.766 5.766 44.117", "Si 3.841 3.844 44.716", "Sc 3.839 1.921 46.880", "Sc 5.764 3.844 49.075", "Si 3.839 1.920 49.649", "Si 5.765 3.845 46.292", "Sc 3.839 7.694 51.814", "Si 5.764 1.920 51.221", "Sc 5.766 1.923 44.117", "Si 3.841 7.694 44.717", "Sc 3.839 5.769 46.880", "Sc 5.764 7.694 49.074", "Si 3.839 5.769 49.649", "Si 5.765 7.694 46.289", "Sc 3.839 3.845 51.814", "Si 5.764 5.769 51.221"]}, "notes_on_the_results": {"warnings": ["In r²SCAN the Fermi level of the clean cell lies at or past a band edge of Si. Carriers then limit the shift, which depends on the method's gap and the slab's thickness.", "In HSE06 the Fermi level of the clean cell lies at or past a band edge of Si. Carriers then limit the shift, which depends on the method's gap and the slab's thickness.", "On one or more of the main sites, an atom beside Bi bonds to one beside its copy in the next cell. A lone dopant may not be able to take that form, so any values at the lower density are the better guide."]}, "run_times": ["r²SCAN relaxation in our DFT code, 22 runs (148 atoms): 138 to 316 s each on 16 vCPUs (AMD EPYC).", "search of the dopant's sites with the learned potential PET-MAD (148 atoms): 431 s on 16 vCPUs (AMD EPYC).", "r²SCAN single point in our DFT code, 22 runs (2 to 148 atoms): 3 to 663 s each on 16 vCPUs (AMD EPYC).", "HSE06 single point in our DFT code, 10 runs (148 atoms): 241 to 485 s each on 32 vCPUs (AMD EPYC).", "run in our DFT code that needed a larger machine, 5 runs (592 atoms): 538 to 1,292 s each on 60 vCPUs (AMD EPYC, Intel Xeon).", "r²SCAN relaxation in our DFT code, 5 runs (592 atoms): 770 to 1,214 s each on 60 vCPUs (Intel Xeon).", "run in our DFT code that needed a larger machine, 4 runs (592 atoms): 289 to 871 s each on 32 vCPUs (AMD EPYC).", "r²SCAN single point in our DFT code, 4 runs (592 atoms): 462 to 626 s each on 60 vCPUs (Intel Xeon).", "r²SCAN single point in our DFT code (592 atoms): 862 s on 32 vCPUs (AMD EPYC).", "r²SCAN band edges of a bulk crystal in our DFT code, 2 runs (2 atoms): 5 s each on 16 vCPUs (AMD EPYC).", "HSE06 band edges of a bulk crystal in our DFT code (2 atoms): 7 s on 16 vCPUs (AMD EPYC)."]}